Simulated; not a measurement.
{"formula": "BaAgSi2", "space_group": "Cmcm", "property": "optical response and colour of a metal", "method": {"name": "r²SCAN", "program": "dft", "known_error": "In our tests on 21 metals, its reflectance near 633 nm missed the measured one by 4 percentage points in the median, but by 19 to 28 in copper, TiN and AuAl₂, and in an earlier test by 38 in VN."}, "notes": ["The spectrum is that of independent particles, without local fields or spin–orbit coupling. The free electrons' damping isn't calculated, but taken as 0.1 eV. The transitions between bands are smeared by 0.1 eV, and their lifetimes, which would smooth peaks and dips, are left out.", "A reflectance is a flat surface's at normal incidence, and the colour is that of its mirror reflection in daylight. They and ε are means over polarisations. The film is free-standing and has that mean ε, and the sunlight is AM1.5G. The sphere is far smaller than the wavelength, and a value for a range is a mean over photon energy. The dip is the lowest clear local minimum from 390 to 750 nm, and its place is only rough.", "r²SCAN puts the filled d bands of Ag too high, so any transitions from them begin too low, in a true metal by some tenths of an eV.", "The lowest plasmon is taken as the first energy at which ε₁ rises through zero with an ε₂ under 2, or under 5 if that zero is sharp. The strongest peak of energy loss can lie far higher. Over 8 eV ε₁ often grazes zero, so the plasmon can be many eV wide, and another zero could have counted. Its energy hasn't been tested against measurement."], "structure": {"cell": {"a": 4.79, "b": 17.507, "c": 4.451}, "sites": [["Ba", "4c", 0, 0.1047, 0.25], ["Ag", "4c", 0, 0.7463, 0.25], ["Si", "4c", 0, 0.3301, 0.25], ["Si", "4c", 0, 0.4657, 0.25]], "relaxed_in": "r²SCAN", "starting_structure": "a calculated one from the Alexandria database"}, "values": {"unscreened_plasma_energy_of_free_electrons_eV": 3.55, "least_unscreened_plasma_energy_over_polarisations_eV": 2.87, "polarisation_of_plasmon_and_onset": "along c", "lowest_plasmon_eV": 11.87, "interband_onset_eV": null, "reflectance_percent": {"450 nm": 42, "550 nm": 41, "633 nm": 44, "650 nm": 44}, "permittivity_at_633_nm": {"ε1": 2.1, "ε2": 13}, "dip_in_reflectance": {"wavelength_nm": 500, "reflectance_percent": 39}, "interband_ε2": {"0.5 eV": 35, "0.75 eV": 28, "1 eV": 17, "1.25 eV": 16, "1.5 eV": 15, "2 eV": 12, "3 eV": 13, "5 eV": 8.0}, "colour_CIELAB": {"L*": 70, "a*": 3, "b*": -1, "C*": 3}, "sunlight_absorbed_by_an_opaque_piece_percent": 51, "daylight_through_a_10_nm_film_percent": 36, "width_of_hyperbolic_range_eV": 0.0, "absorption_of_a_small_sphere_in_water_um2_per_um3": {"400 to 700 nm": 15, "700 to 1350 nm": 8.6}, "mean_interband_ε2_from_800_to_2500_nm": 22}, "ground_state": {"method": "r²SCAN", "program": "dft", "energy_above_hull_meV_per_atom": 69, "magnetic_order": "none"}, "notes_on_the_results": {"notes": ["The free electrons' plasma energy is 3.55 eV (3.6 along a, 2.9 along b and 4.0 along c). The plasmon is given for light polarised along c, where the crystal conducts best. That polarisation's ε₁ first rises through zero at 2.16 eV, but with an ε₂ of 11 that is too damped to count as a plasmon. The lowest zero that is sharp, or has little loss, is the plasmon at 11.87 eV.", "Up to 8 eV, the mean ε₂ of the transitions between bands has a local peak of 14 at 2.9 eV. For light polarised along c, the ε₂ of the transitions between bands is already over 1 at 0.3 eV, the lowest energy that is looked at, so no onset is given. A clear window, in which it stays under 1 just above the plasmon, is looked for only where the plasmon lies under 5 eV.", "At 633 nm, by axis, ε is 7.1 + 7.5i along a, 0.78 + 18i along b and −1.6 + 12i along c. Depending on the polarisation, it reflects 31% along a, 52% along b and 49% along c, a contrast of 20 points by the unrounded values.", "The absorption of a small sphere of it in water has no strong, clear peak between 0.5 and 5 eV, but rises to 59 μm² per μm³ by 5 eV. The sphere's plasmon needs ε₁ near −3.5 and a small ε₂.", "From 2.85 eV to 5.29 eV, ε₁ is negative for one polarisation and positive for another, and that is the widest of several such stretches. But to count as hyperbolic it has to be larger in size than ε₂ in both, and no such range is 0.05 eV wide. Within that stretch it comes nearest at 3.08 eV, where ε is 4.6 + 9.9i along a, −5.9 + 13i along b and 2.9 + 15i along c."]}, "run_times": {"this_property": ["r²SCAN single point with independent-particle optics (8 atoms, 320 k-points, 160-point k-mesh for the optics, 101 bands, k·p interpolation between the k-points): 87 s on 4 vCPUs (Intel Xeon)."]}}